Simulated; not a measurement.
{"film": "amorphous In–Zn oxide (In:Zn = 1:5)", "defect": "one H in an oxygen vacancy", "method": "Plane-wave PAW DFT in VASP 6.6.1, with the potentials In_d, Ga_d_GW, Zn, O and H, at 450 eV, in a periodic amorphous cell of about 72 metal atoms, made self-consistent at the one k-point (¼, ¼, ¼). Each run begins with a rough one in PBEsol, which in a charged cell gives a BRMIX warning, as it starts from neutral atoms. Every run is a single point at a structure that r²SCAN relaxed in our DFT code, in a cell that a learned potential had quenched. A defect's structure is a minimum from a search about one site. It needn't be the lowest there, nor its charge the stable one. The cell has one defect for about 100 O, and a uniform background cancels any charge. Its O are matched to the perfect film's by the least movement, which also names any vacant site, and a distance from the defect is from the nearest of that site and its H. r²SCAN and LAK are meta-GGAs, and HSE06 is a screened hybrid. A quadrupole coupling, as NMR sees it, is C_Q = eQV_zz/h, where V_zz is the largest principal value in size of the electric field gradient at the nucleus, with the atoms at rest and no spin. η is that tensor's asymmetry, from 0 to 1, and near 1 the sign of C_Q means little. Q is 2.85783 for ²H, −25.58 for ¹⁷O, 772 for ¹¹⁵In, 107 for ⁷¹Ga and 122 for ⁶⁷Zn, in mb (Pyykkö, Mol. Phys. 116, 1328, 2018), the last good to 8%. The cores are frozen, so their polarisation is left out. The atoms described are any H, any hydroxyl's O, the nearest metal to any H on metal and, where electrons are trapped, the nearby metal or pair of metals whose spheres gain most s electrons in r²SCAN. Beside an H, those must also match the metals that hold the electrons in our DFT code. If that leaves no O or no metal, the most changed one is added, which is that within 4 Å whose 1s level the defect moves most, up or down. In, Ga and Zn count as bonded to O within 2.65, 2.35 and 2.5 Å, and to H within 2.45, 2.2 and 2.25, and H to O within 1.3.", "film's_making": "The film is modelled by 6 cubic, periodic and stoichiometric cells of 150 atoms, with no surface and no hydrogen of their own. A learned potential cooled each from a melt, at 30 K/ps from 1,900 to 700 K, at no pressure. Most compositions were cooled more slowly, but those like this one then tend to crystallise. 2 more of this film's cells were dropped for beginning to crystallise. r²SCAN relaxed the cells to zero pressure, though a cube keeps a shear stress of about 1 GPa, and aged them: it put a vacancy (neutral, and +2) or a proton at each O, or a hydride beside each metal atom, relaxed, undid that and relaxed again, and kept any form that was over 0.04 eV lower with no O–O or metal–metal bond. A wider search can still find lower ones. A sputtered or ALD film isn't made so, and its structure may differ.", "known_errors": "Against PySCF's r²SCAN with all electrons in 11 small molecules, the gradients at In, Ga and Zn were on average 10 to 12% too small with the usual potentials, and 2 to 4% with semicore ones, which free the next s and p shells. With either they were about 4% too small at O, and 3% too large at H. In four cells of amorphous InGaZnO₄, semicore potentials raised In's by 10%, Ga's by 9% and Zn's by 4%. No value here is corrected for that. In five defects' cells with the usual potentials, a cutoff of 600 eV or four k-points moved an element's in r²SCAN by under 1% on average. No larger cell was tried, and no second code has repeated a film.", "lab_check": "Against seven measured couplings of Zn, Ga and O in crystalline oxides and hydroxides, r²SCAN's median miss was 20%, which misses our bar of 15%, LAK's 20% and HSE06's 18%. r²SCAN's were 20 to 26% too small at three Ga, 43% at the one Zn, and up to 17% too large at three O. With semicore potentials, which we tried afterwards, its median miss was 18%. We found none at In or H, or in a film.", "series": "Quadrupole couplings: single H atoms in oxygen vacancies in amorphous In–Zn oxide (In:Zn = 1:5)", "cell": {"name": "cell 3, site 78", "atoms_with_no_defect": "In12 Zn60 O78", "side_Å": 12.24, "film's_density_g/cm³": 5.92}, "charge": "+1", "hydrogen_is": "H on metal", "metals_about_the_vacant_site_in_the_perfect_film": "InZn3", "atoms_within_4_Å_of_the_defect_or_described_below,_by_their_numbers_in_this_cell,_xyz_in_Å": "the vacant site: -0.30 -0.25 -0.18; H 149: 0.00 0.00 0.00; Zn 62: -0.09 1.79 0.17; In 7: 1.56 -0.63 -0.90; Zn 54: -0.92 -1.02 1.88; O 114: 1.82 2.34 0.51; O 128: -1.19 2.27 1.65; O 118: -0.01 2.62 -1.58; O 77: -0.12 -2.75 1.59; Zn 27: -2.44 -2.05 -1.55; O 131: 1.49 -2.65 -1.05; O 80: 2.65 -1.07 1.32; Zn 12: -3.45 0.06 0.25; O 115: 1.38 0.05 -2.93; O 88: 0.19 -0.27 3.24; O 137: -2.82 -0.66 1.89; Zn 29: 1.74 -2.82 0.92; O 91: -3.50 -0.45 -1.58; O 86: -1.12 -2.39 -2.83; O 82: 3.42 0.25 -1.04; O 111: -1.19 0.43 -3.68; Zn 65: 0.24 1.68 -3.26; Zn 44: 0.07 -1.14 -3.78; O 141: -2.94 -2.92 0.00; In 1: 3.53 1.11 0.94; Zn 35: -1.39 -3.89 0.72; Zn 19: -2.90 0.84 -2.95", "nuclei": [{"nucleus": "²H of atom 149", "is": "an H on metal", "neighbours_(and_how_many_O_each_metal_has)": "Zn at 1.80 Å (3 O), In at 1.91 Å (4 O); nearest O at 3.01 and 3.05 Å", "C_Q_MHz": {"r²SCAN": 0.034, "LAK": 0.035, "HSE06": 0.035}, "η": {"r²SCAN": 0.85, "LAK": 0.84, "HSE06": 0.88}}, {"nucleus": "¹⁷O of atom 91", "is": "the most changed O within 4 Å", "neighbours_(and_how_many_O_each_metal_has)": "Zn at 1.90 Å (3 O), Zn at 1.92 Å (3 O), Zn at 1.98 Å (4 O), Zn at 2.01 Å (4 O)", "from_the_defect_Å": 3.5, "in_the_perfect_film": "Zn at 1.94 Å (5 O), Zn at 1.96 Å (4 O), Zn at 1.99 Å (4 O), Zn at 2.00 Å (4 O)", "moved_from_there_Å": 0.13, "in_the_perfect_film_in_r²SCAN": {"C_Q_MHz": 2.87, "η": 0.47}, "C_Q_MHz": {"r²SCAN": -2.07, "LAK": -1.95, "HSE06": -2.16}, "η": {"r²SCAN": 0.38, "LAK": 0.4, "HSE06": 0.37}}, {"nucleus": "⁶⁷Zn of atom 62", "is": "the nearest metal to an H on metal", "neighbours": "O at 1.90, 1.94 and 2.01 Å; H at 1.80 Å; nearest metal Zn at 2.83 Å", "from_the_defect_Å": 1.8, "in_the_perfect_film": "O at 1.94, 1.95, 1.98 and 2.08 Å; nearest metal Zn at 2.69 Å", "moved_from_there_Å": 0.25, "in_the_perfect_film_in_r²SCAN": {"C_Q_MHz": 23.3, "η": 0.48}, "C_Q_MHz": {"r²SCAN": -22.9, "LAK": -23.1, "HSE06": -24.2}, "η": {"r²SCAN": 0.46, "LAK": 0.45, "HSE06": 0.44}}], "other_atoms_within_4_Å": {"columns": "the atom (and its neighbours), its distance from the defect in Å, C_Q in MHz in the perfect film in r²SCAN, the same here in r²SCAN, LAK and HSE06, and η here in r²SCAN", "rows": ["In 7 (4 O and 1 H, was 5 O) 1.91 -183 -190 -188 -203 0.85", "Zn 54 (3 O, was 4 O) 2.28 10.6 43.1 43.9 43.6 0.16", "O 114 (InZn3) 3.01 -2.32 -1.68 -1.56 -1.86 0.79", "O 128 (InZn2, was InZn3) 3.05 3.76 5.11 4.86 5.27 0.07", "O 118 (Zn4) 3.06 1.47 1.75 1.66 1.80 0.84", "O 77 (Zn4) 3.07 -2.62 1.88 1.86 1.89 0.65", "Zn 27 (3 O, was 4 O) 3.11 14.7 54.7 55.6 55.6 0.31", "O 131 (InZn2) 3.12 4.26 4.12 3.76 4.40 0.55", "O 80 (In3Zn2, was In3Zn) 3.14 -1.17 -1.73 -1.64 -1.76 0.49", "Zn 12 (3 O, was 5 O) 3.19 -21.4 53.1 54.2 53.8 0.23", "O 115 (InZn3) 3.24 2.18 2.83 2.67 2.93 0.52", "O 88 (In3Zn) 3.26 1.79 1.97 1.97 1.98 0.85", "O 137 (Zn4) 3.28 2.40 4.37 4.18 4.49 0.30", "Zn 29 (4 O) 3.43 21.9 -6.9 -7.1 -7.2 0.72", "O 86 (Zn4) 3.51 -0.88 -2.96 -2.81 -3.06 0.64", "O 82 (In2Zn2) 3.59 3.21 3.74 3.48 3.94 0.53", "O 111 (Zn4) 3.67 3.00 -2.11 -2.00 -2.18 0.60", "Zn 65 (4 O) 3.67 9.9 15.5 15.9 15.9 0.18", "Zn 44 (4 O) 3.73 30.4 18.4 18.9 18.7 0.75", "O 141 (Zn3, was Zn4) 3.76 2.78 4.63 4.44 4.74 0.59", "In 1 (6 O, was 5 O) 3.82 148 -141 -141 -148 0.57", "Zn 35 (4 O, was 3 O) 3.90 53.2 31.9 32.5 32.4 0.59", "Zn 19 (4 O) 3.95 -21.1 20.9 21.4 21.5 0.27"]}, "run_times": ["r²SCAN ground state, with core levels and field gradients, in VASP, 2 runs (150 atoms): 383 to 427 s each on 16 vCPUs (AMD EPYC).", "LAK ground state, with core levels and field gradients, in VASP (150 atoms): 340 s on 16 vCPUs (AMD EPYC).", "HSE06 ground state, with core levels and field gradients, in VASP (150 atoms): 1,697 s on 16 vCPUs (AMD EPYC)."]}